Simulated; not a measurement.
{"formula": "CuMg2GaSe4", "space_group": "I-42m", "property": "point defect", "of": {"defect": "Cu on Mg's site"}, "method": {"name": "r²SCAN supercell at one k-point, searched from several starting structures in PBEsol, corrected for its size, and set against HSE06's band edges", "program": "VASP 6.6.1, with our DFT code for the band edges and the permittivity, and pydefect 0.10.1 for the correction"}, "notes": ["Charges from +1 to −3 were calculated, in a supercell of 48 atoms whose images lie 10.8 Å apart. There, at one mean-value k-point, away from Γ, VASP relaxed 16 defect structures with PBEsol, and then, with r²SCAN, the best at each charge that the defect held. A relaxation stops, often at its first step in the second functional, once it is predicted to gain under 4 meV more in the first or 8 meV in the second, and that gain is counted. One that runs out of steps may have up to 50 meV left. The size correction (after Kumagai and Oba) uses a static permittivity of 8.4 to 8.6 by axis.", "Where Cu has a partly filled d or f shell, its levels are less sure, since r²SCAN misplaces such a shell.", "Only the nearest neighbours are listed, so longer bonds may be left out.", "The remaining notes are on the crystal's structure and ground state.", "r²SCAN puts Cu's and Ag's filled d levels too high, so such a compound's gap is typically 0.6 to 1.1 eV too narrow, and can close."], "caution": "Some of these results are doubtful; see the notes after them.", "structure": {"cell": {"a": 5.779, "c": 11.509}, "sites": [["Cu", "2a", 0, 0, 0], ["Mg", "4d", 0, 0.5, 0.25], ["Ga", "2b", 0, 0, 0.5], ["Se", "8i", 0.2481, 0.2481, 0.3837]], "relaxed_in": "r²SCAN", "starting_structure": "a calculated one, made by putting other elements into a structure from the Materials Project or the Crystallography Open Database and relaxing it with the learned potential PET-OMat"}, "values": {"host_band_gap_eV": 2.21, "stable_charges": null, "transition_levels": [{"charges": "0/-1", "above_valence_band_eV": null, "below_conduction_band_eV": null}], "formation_energy_with_fermi_level_at_valence_band_top_eV": {"0": null, "-1": 1.29}, "formation_energy_with_fermi_level_in_mid_gap_eV": 0.19, "growth_for_these_energies": {"favours_the_defect": "most", "chemical_potentials_from_elements_at_0_K_eV": {"Cu": -0.48, "Mg": -2.95}, "in_equilibrium_with": ["the phases into which the crystal would decompose, in its place", "solid MgSe from the Materials Project", "solid CuGaSe₂ from the Materials Project", "solid Cu₂GaSe₃ from OQMD"]}, "opposite_growth": {"chemical_potentials_from_elements_at_0_K_eV": {"Cu": 0.0, "Mg": -2.03}, "in_equilibrium_with": ["the phases into which the crystal would decompose, in its place", "solid MgSe from the Materials Project", "solid CuGaSe₂ from the Materials Project", "solid GaSe from the Materials Project"], "adds_to_formation_energy_eV": 0.43}, "unpaired_electrons": {"0": 1, "-1": 0}}, "ground_state": {"method": "r²SCAN", "program": "our DFT code", "energy_above_hull_meV_per_atom": 30, "magnetic_order": "none"}, "notes_on_the_results": {"notes": ["Aligned by the mean electrostatic potential, HSE06's valence-band top lies 0.66 eV below r²SCAN's, and its conduction-band bottom 0.13 eV above r²SCAN's, whose gap is 1.43 eV with the supercell's settings. Unless it is said below, a deep level stays put while those edges move, so its depth changes by that edge's shift.", "It isn't clear whether one of its orbitals shifts with a band edge from r²SCAN to HSE06, which leaves its donor level (between 1.72 and 2.21 eV below the conduction-band bottom) unsettled.", "At a charge of −1, it has 4 Se at 2.43 Å, where Mg had 4 Se at 2.56 Å. At a charge of 0, with one unpaired electron and 33% of the atoms' spin on two Cu, it has 4 Se at 2.43 Å, where Mg had 4 Se at 2.56 Å.", "These energies put the crystal 30 meV per atom above its competing phases of other formulas, so it is taken as level with them, which narrows the chemical potentials' range or fixes them.", "The following capture's numbers are only for information, and aren't settled, since the energy of one of its two charges isn't. At a charge of 0 the defect can capture an electron from the conduction-band bottom, which frees 1.20 eV. The atoms then move, by 0.8 amu^½ Å in mass-weighted distance, and give 0.11 eV to phonons, so the emission peaks at 1.09 eV. Of that relaxation, 0.07 eV is the correction for the cell's size, mostly for the ions' polarisation beyond it. The motion and its forces are only those within the cell. They relax too little within the cell for the phonons' energy to be told from noise, but by a classical estimate the band is 0.17 eV wide at half its height at 300 K. As it came, that energy is 28 meV, for a Huang–Rhys factor of 3.8, which is only for information. The two states' parabolas cross 2.8 eV up, which is the classical barrier to capture without light. Any error in HSE06's gap passes into these energies. This isn't the light of a transition within Cu's own d or f shells, which wasn't calculated. With so little relaxation the barrier can't be told from noise either. In our tests in GaN, this method's emission peaks were 0.15 to 0.9 eV too low.", "This method gives each carrier all of its band edge's move from r²SCAN to HSE06, or none of it, though a carrier may really take a part. Carriers that several atoms near the defect share are given none, which may leave the calculated state too low at a charge of 0. Carriers in a wide orbital are given all of it, which raises the calculated state by 1.3 eV at a charge of +1, and may be too much. So the energy at a charge of +1 or 0 turns on that, and isn't settled. That leaves the list of stable charges and the level (0/−1) unsettled.", "These numbers aren't settled, and are only for information. The charges that came out stable are 0 and −1. With the Fermi level at the valence-band top, the formation energy came out at 1.11 eV at a charge of +1 and 0.28 eV at 0. Counted from the valence-band top, the runs put the level (0/−1) at 1.01 eV.", "With the Fermi level near enough to the conduction-band bottom its energy may be below zero, and if so it would form until it had pushed the Fermi level back.", "At one or more charges, the potentials at the distant atoms, on which the correction for the supercell's size is aligned, disagree among themselves. So that correction is unusually uncertain there, and the values that it's likeliest to spoil aren't given."], "on_the_method": {"known_error": "This sort of defect wasn't checked systematically, but donors' levels deeper than 0.1 eV were 0.4 eV from measured ones on average, and anion vacancies' 0.6 eV; formation energies were 0.5 eV off for Schottky and Frenkel pairs, nearly all in halides, and a like calculation of neutral oxygen vacancies was 0.8 eV off."}}, "run_times": {"this_property": ["Our DFT code, r²SCAN single point (8 atoms, 75 k-points): 12 s on 4 vCPUs (Intel Xeon Platinum 8488C).", "Our DFT code, HSE06 single point with band energies (8 atoms, 75 k-points, bands at 2 k-points): 62 s on 16 vCPUs (AMD EPYC).", "Our DFT code, r²SCAN single point with band energies (8 atoms, 5×5×5 k-mesh, bands at 4 k-points): 7 s on 4 vCPUs (Intel Xeon 6975P-C).", "Our DFT code, r²SCAN DFPT Γ-point phonons, permittivity and Born charges with their ground state (8 atoms, 147 k-points, further k-points of its own for the field's response): 2.2 min on 4 vCPUs (Intel Xeon 6975P-C).", "pydefect, finite-size charge corrections, 22 runs: 2 to 3 s each on 4 vCPUs, summing to 47 s.", "Its runs, timed or not, include those on the perfect crystal, and any on an element, but not those behind its hull of competing phases."]}}